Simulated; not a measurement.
{"formula": "ZrNiIn5", "space_group": "P4/mmm", "property": "plasma frequency and Fermi velocity", "method": {"name": "r²SCAN", "program": "The DFT code and BoltzTraP2 26.3.1", "known_error": "In our tests on 28 metals, its plasma frequencies missed the measured ones by 13% in the median and were mostly too high, most of all in the magnets Fe and FeSn, at 1.7 and 2.6 times the measured."}, "notes": ["BoltzTraP2 interpolated the bands from 858 irreducible k-points. The sums over the Fermi surface are at 300 K, without spin–orbit coupling. The plasma frequency is Drude's, unscreened. All electrons are taken to have one mean free path λ, which isn't calculated. Correlations that make electrons heavier are left out."], "structure": {"cell": {"a": 4.487, "c": 7.328}, "sites": [["Zr", "1a", 0, 0, 0], ["Ni", "1b", 0, 0, 0.5], ["In", "1c", 0.5, 0.5, 0], ["In", "4i", 0, 0.5, 0.3007]], "relaxed_in": "r²SCAN", "starting_structure": "a calculated one from the Alexandria database"}, "values": {"plasma_frequency_eV": 4.71, "rms_fermi_velocity_1e5_m_per_s": 6.46, "resistivity_times_mean_free_path_1e-16_ohm_m2": 15.6, "lowest_plasma_frequency_eV": 3.7, "highest_plasma_frequency_eV": 5.15, "resistivity_times_mean_free_path_along_best_axis_1e-16_ohm_m2": 13.8, "resistivity_times_mean_free_path_along_worst_axis_1e-16_ohm_m2": 20.8}, "ground_state": {"method": "r²SCAN", "program": "dft", "energy_above_hull_meV_per_atom": 52, "magnetic_order": "none"}, "notes_on_the_results": {"notes": ["The plasma frequency is 5.15 eV in the ab plane and 3.70 along c, with a root mean square of 4.71. On their own k-mesh, these sums have 0.43 states per eV and atom at the Fermi level.", "The resistivity times λ is 13.8 × 10⁻¹⁶ Ω m² in the ab plane and 20.8 along c, with a harmonic mean of 15.6."]}, "run_times": {"this_property": ["r²SCAN single point with band energies, 2 runs (7 atoms, 294 k-points): 14 s (bands at 65 k-points) and 16 s (bands at 147 k-points) on 4 vCPUs (AMD EPYC).", "r²SCAN single point with band energies, 5 runs (7 atoms, 294 k-points): from 8 s (bands at 354 k-points) to 17 s (bands at 858 k-points) on 16 vCPUs (AMD EPYC), summing to 52 s.", "BoltzTraP2, band interpolation and Boltzmann transport, 4 runs (7 atoms, 5 bands): from 7 s (354 irreducible k-points) to 13 s (858 irreducible k-points) on 4 vCPUs (AMD EPYC), summing to 38 s.", "Together these used 18 vCPU-minutes."]}}